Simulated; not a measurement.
{"film": "amorphous Ga–Zn oxide (Ga:Zn = 5:1)", "defect": "one added H", "method": "Plane-wave PAW DFT in VASP 6.6.1, with the potentials In_d, Ga_d_GW, Zn, O and H, at 450 eV, in a periodic amorphous cell of about 72 metal atoms, made self-consistent at the one k-point (¼, ¼, ¼). Each run begins with a rough one in PBEsol, which in a charged cell gives a BRMIX warning, as it starts from neutral atoms. Every run is a single point at a structure that r²SCAN relaxed in our DFT code, in a cell that a learned potential had quenched. A defect's structure is a minimum from a search about one site. It needn't be the lowest there, nor its charge the stable one. The cell has one defect for about 100 O, and a uniform background cancels any charge. Its O are matched to the perfect film's by the least movement, which also names any vacant site, and a distance from the defect is from the nearest of that site and its H. The O K edge is the absorption of X-rays by one O's 1s electron, in the dipole approximation, as the mean of three polarisations. The cell is made self-consistent, without spin, with a whole 1s electron or half of one taken from that O and from the cell, in the meta-GGA r²SCAN or LAK. With that density held, the empty levels are found at four special k-points. A line's energy is its level, plus the cost in total energy of the whole hole in the same functional, plus one constant for each method, which puts crystalline ZnO's highest peak at 537.6 eV, the median of seven published spectra, which span 1.1 eV. Lines are Gaussians, 1 eV wide at half height, and there are no vibrations or excitations of a second electron. Everything is for 528 to 548 eV. The edge is where the cross-section first reaches 0.25 Mb, the mean energy is weighted by it, and a peak is a maximum that stands out by 3% of the highest. An initial-state shift is the depth of r²SCAN's 1s level with no hole, less the mean in the perfect cell. For that, the levels of the half of the atoms that lie furthest from the defect are aligned with the perfect cell's. The O is the hydroxyl's, or at a vacancy the one within 4 Å whose level the vacancy changes most, up or down. It's compared with the O at the same site of the perfect film. A film's spectrum would be the mean over all its O. The initial-state shifts aren't corrected for the charged defect's periodic images or background. In, Ga and Zn count as bonded to O within 2.65, 2.35 and 2.5 Å, and to H within 2.45, 2.2 and 2.25, and H to O within 1.3.", "film's_making": "The film is modelled by 8 cubic, periodic and stoichiometric cells of 174 atoms, with no surface and no hydrogen of their own. A learned potential cooled each from a melt, at 10 K/ps from 1,900 to 700 K, at no pressure. r²SCAN relaxed the cells to zero pressure, though a cube keeps a shear stress of about 1 GPa, and aged them: it put a vacancy (neutral, and +2) or a proton at each O, or a hydride beside each metal atom, relaxed, undid that and relaxed again, and kept any form that was over 0.04 eV lower with no O–O or metal–metal bond. A wider search can still find lower ones. A sputtered or ALD film isn't made so, and its structure may differ.", "known_errors": "At three sites in r²SCAN with a whole hole, a 3×3×3 mesh in place of the four k-points changed the cross-section by 1% on average, and moved the edge and peaks by at most 0.1 eV, though a faint peak can come or go. No larger cell was tried, and no second code has repeated a spectrum.", "lab_check": "Six measured peaks of crystalline β-Ga₂O₃, In₂O₃ and Mg(OH)₂ were compared with our nearest ones. On the scale that we had fixed beforehand, from the highest peaks of ZnO and MgO, r²SCAN's with a whole hole were 1.0 eV off on average, or 30% of the peaks' spacing, which misses our bar of 15%. That matched different peaks of MgO, so after seeing the spectra we set the scale here on ZnO alone. On it the miss is 0.5 eV (15%) with a whole hole in either functional, which is no fresh test. Half a hole does as well on the oxides, but gives no separate first peak in the hydroxide. The heights weren't checked, and we found no measured spectrum of a film like these or of a defect.", "series": "O K edges: added H atoms in amorphous Ga–Zn oxide (Ga:Zn = 5:1)", "cell": {"name": "cell 7, site 93", "atoms_with_no_defect": "Ga60 Zn12 O102", "side_Å": 12.86, "film's_density_g/cm³": 5.2}, "charge": "+1", "hydrogen_is": "a hydroxyl", "atoms_within_4_Å_of_the_defect_or_described_below,_by_their_numbers_in_this_cell,_xyz_in_Å": "H 174: 0.00 0.00 0.00; O 130: 0.15 0.69 -0.71; O 121: 0.04 -1.23 1.19; Ga 59: -0.99 -0.10 -2.06; O 73: -2.18 -0.49 -0.55; Ga 46: 1.87 1.32 -0.39; Ga 55: 0.98 -0.20 2.29; O 129: 1.74 1.24 1.48; O 124: 0.36 -1.30 -2.73; O 93: 2.73 -0.05 -1.35; Ga 18: 0.17 -3.04 1.16; O 135: -1.98 1.50 -2.19; Ga 53: -3.05 1.13 -0.64; Ga 22: -2.78 -1.86 0.47; O 133: -0.03 0.82 3.49; Ga 8: 2.15 -1.00 -2.83; O 153: -1.63 -3.32 0.55; O 150: -2.57 2.73 0.04; Ga 41: -1.34 3.18 -1.52; O 173: -2.04 -1.37 -3.05; O 82: 2.39 3.01 -0.84", "O": "atom 130", "is": "a hydroxyl's O", "neighbours_(and_how_many_O_each_metal_has)": "Ga at 1.86 Å (5 O), Ga at 1.94 Å (5 O); H at 0.997 Å", "from_the_defect_Å": 1.0, "in_the_perfect_film": "Ga at 1.78 Å (4 O), Ga at 1.87 Å (5 O), Ga at 2.09 Å (6 O)", "moved_from_there_Å": 0.75, "initial-state_shift_in_r²SCAN_eV": 0.54, "of_which_the_change_from_the_perfect_film_eV": 1.15, "absorption_in_the_perfect_film": {"cross-section_in_Mb_at_every_0.5_eV_from_528_eV": {"r²SCAN, whole hole": "0.00 0.00 0.00 0.00 0.00 0.00 0.01 0.05 0.12 0.25 0.44 0.68 0.93 1.05 1.03 0.93 0.85 0.74 0.66 0.58 0.58 0.62 0.67 0.74 0.74 0.72 0.70 0.74 0.77 0.67 0.57 0.50 0.41 0.34 0.30 0.30 0.30 0.29 0.28 0.27 0.25", "r²SCAN, half a hole": "0.00 0.00 0.00 0.00 0.00 0.01 0.03 0.06 0.12 0.19 0.30 0.46 0.72 0.98 1.03 1.04 0.95 0.84 0.77 0.69 0.71 0.71 0.74 0.82 0.85 0.84 0.89 0.99 0.99 0.89 0.82 0.70 0.56 0.45 0.40 0.38 0.38 0.37 0.33 0.30 0.29", "LAK, whole hole": "0.00 0.00 0.00 0.00 0.00 0.00 0.02 0.07 0.14 0.27 0.45 0.69 0.92 1.04 1.04 0.96 0.83 0.69 0.59 0.53 0.54 0.57 0.62 0.69 0.70 0.68 0.68 0.74 0.78 0.69 0.56 0.45 0.36 0.32 0.30 0.29 0.30 0.30 0.29 0.27 0.26"}, "peaks_in_eV_(and_Mb)": {"r²SCAN, whole hole": "534.6 (1.06), 539.7 (0.75), 541.9 (0.77)", "r²SCAN, half a hole": "535.4 (1.04), 541.7 (1.01)", "LAK, whole hole": "534.7 (1.06), 541.9 (0.79)"}, "edge_eV": {"r²SCAN, whole hole": 532.51, "r²SCAN, half a hole": 532.79, "LAK, whole hole": 532.43}, "mean_energy_eV": {"r²SCAN, whole hole": 538.94, "r²SCAN, half a hole": 539.46, "LAK, whole hole": 538.9}}, "absorption_with_the_defect": {"cross-section_in_Mb_at_every_0.5_eV_from_528_eV": {"r²SCAN, whole hole": "0.00 0.00 0.00 0.00 0.00 0.00 0.00 0.00 0.00 0.01 0.03 0.08 0.21 0.42 0.70 0.91 0.98 0.99 0.85 0.81 0.97 1.06 1.06 1.05 1.04 1.06 1.05 0.91 0.80 0.77 0.71 0.59 0.44 0.35 0.35 0.40 0.44 0.44 0.42 0.35 0.32", "r²SCAN, half a hole": "0.00 0.00 0.00 0.00 0.00 0.00 0.00 0.00 0.00 0.02 0.04 0.09 0.17 0.29 0.46 0.71 0.89 0.80 0.63 0.61 0.61 0.59 0.70 0.98 1.18 1.26 1.30 1.31 1.35 1.35 1.20 0.92 0.63 0.52 0.54 0.56 0.57 0.57 0.51 0.46 0.43", "LAK, whole hole": "0.00 0.00 0.00 0.00 0.00 0.00 0.00 0.00 0.00 0.01 0.03 0.08 0.20 0.40 0.66 0.90 1.02 1.03 0.86 0.81 0.93 1.03 1.03 0.98 0.96 0.98 1.01 0.90 0.79 0.76 0.71 0.60 0.46 0.36 0.34 0.39 0.44 0.44 0.41 0.35 0.32"}, "peaks_in_eV_(and_Mb)": {"r²SCAN, whole hole": "536.3 (1.00), 540.7 (1.07), 546.3 (0.45)", "r²SCAN, half a hole": "536.1 (0.90), 542.2 (1.36), 546.3 (0.58)", "LAK, whole hole": "536.3 (1.05), 538.7 (1.04), 540.9 (1.01), 546.2 (0.44)"}, "edge_eV": {"r²SCAN, whole hole": 534.11, "r²SCAN, half a hole": 534.36, "LAK, whole hole": 534.14}, "mean_energy_eV": {"r²SCAN, whole hole": 540.07, "r²SCAN, half a hole": 540.96, "LAK, whole hole": 540.07}}, "change_from_the_perfect_film_eV": {"edge": {"r²SCAN, whole hole": 1.59, "r²SCAN, half a hole": 1.57, "LAK, whole hole": 1.7}, "mean energy": {"r²SCAN, whole hole": 1.13, "r²SCAN, half a hole": 1.5, "LAK, whole hole": 1.17}}, "run_times": ["r²SCAN ground state, with core levels and field gradients, in VASP, 2 runs (174 to 175 atoms): 739 to 826 s each on 16 vCPUs (AMD EPYC).", "r²SCAN single point with a core hole, and its absorption at that density, in VASP, 2 runs (174 to 175 atoms): 1,740 to 1,959 s each on 16 vCPUs (AMD EPYC).", "r²SCAN single point with half a core hole, and its absorption at that density, in VASP, 2 runs (174 to 175 atoms): 1,835 to 2,525 s each on 16 vCPUs (AMD EPYC).", "LAK single point with a core hole, and its absorption at that density, in VASP, 2 runs (174 to 175 atoms): 2,418 to 3,579 s each on 16 vCPUs (AMD EPYC, Intel Xeon).", "LAK ground state, with core levels and field gradients, in VASP, 2 runs (174 to 175 atoms): 458 to 569 s each on 16 vCPUs (AMD EPYC, Intel Xeon)."]}